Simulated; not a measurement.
{"property": "core-level binding energies and their shifts (XPS)", "surface": "bare Rh(111)", "species": "EtSH (ethanethiol), adsorbed whole. Its S is bonded to 2 Rh of the surface.", "structure_from": "r²SCAN+rVV10 in our DFT code relaxed it, after a search with a learned potential. It's the lowest structure found in which the adsorbate stays whole, but the search also met a lower product of a reaction. In that functional it lies at -1.81 eV from the clean slab and the free adsorbate.", "series": ["Core levels after adsorption of H2S and the thiols, RSH, on bare Rh(111), changing the group R", "Core levels after adsorption of ethyl compounds, EtX, on bare Rh(111), changing the head group X", "Core levels after adsorption of EtSH on the close-packed faces of bare metals, changing the metal"], "slab": "The slab was cut from the bulk crystal, with 4 atomic layers. The lowest 2 are held at the bulk's places. Here its cell has 64 Rh, 2 C, S and 6 H in all, on 0.99 nm², which makes 1.01 of the added species per nm².", "definition": "A binding energy is the energy that takes one electron out of that atom's core shell, with the other electrons relaxed and the nuclei held, as in the main line of an X-ray photoelectron spectrum (XPS). It counts from the Fermi level. For a shift from a gas, the clean face's work function is added. A shift is this line less the other, so that a positive one is a higher binding energy. Its initial-state part is the change in the depth of the shell's Kohn–Sham level without a hole, and its final-state part is the rest, which is negative where the hole is better screened. Satellites, multiplets and vibrations are left out.", "method": "Plane-wave PAW DFT in VASP 6.6.1, in r²SCAN, RPBE and PBEsol, all on that one structure, with a cutoff of 450 eV, real-space projectors, Gaussian smearing of 0.15 eV, a Γ-centred 3×3 mesh, and the Coulomb kernel cut off across the vacuum. The PAW files are Rh, C, S_GW and H. Each energy is the difference of two self-consistent total energies, with and without the hole (ΔSCF). The hole is spherical and has no spin, and the rest of the core is frozen. The runs have no spin. The electron goes to the Fermi level. Our own classical correction, for a charge and its mirror image with the calculated dipole, takes out the repulsion of the hole's periodic images. Charges are Bader's, from critic2, and count the hole's own. They're only a rough guide to a shift, since a hole makes its atom's basin swell, and the border between two atoms of one element moves easily. So a species' gain of Bader electrons overstates what the hole draws from the slab, most of all where its atom is bonded to the surface. A bond here is a distance within about 0.4 Å of the sum of two covalent radii.", "scale": "The calculation gives only differences, so each functional is made to match one measured line of each element, which no shift depends on: S 2p3/2 at 170.2 eV in H2S gas (as given by Jolly, 1980); C 1s at 290.84 eV in CH4 gas (as given by Wang and Chong, 2025); Rh 3d5/2 at 307.2 eV from the Fermi level in rhodium (as given by the X-Ray Data Booklet).", "known_errors": "Our lab check was on faces of metals, clean and with atoms or small molecules. r²SCAN missed 19 measured shifts of the substrate's own top atoms by 0.07 eV on average, or 20% of their mean size (RPBE by 0.06 eV and PBEsol by 0.06 eV), and by 0.1 at most, and had the right sign in 15 of the 15 of 0.2 eV or more. It missed 34 binding energies by 0.20 eV on average, or 0.05% (RPBE by 0.26 eV and PBEsol by 0.27 eV), and by 0.7 at most. In a change of those from one species or surface to another it missed by 0.29 eV, or 23% of the changes' mean size. That met our own marks. It had no case like this one, with such a species on this sort of substrate, so these values' errors may be larger. On the molecules by which we chose the PAW files, r²SCAN's shifts differed on average from those of all-electron PySCF, whose whole core relaxes, by 0.29 eV for S (6%; 6 molecules; 0.05 eV in the final-state part alone) and 0.05 eV for C (1%; 10 molecules; 0.03 eV in the final-state part alone). No all-electron calculation has tested the frozen core of Rh. In tests on Al, Cu or Ru, a line moved by 0.02 eV on average and 0.07 at most with the holes twice as far apart, at the same coverage (6 holes, in PBEsol); by 0.01 eV on average and 0.02 at most with a finer k-mesh (6 holes, in PBEsol); by 0.04 eV on average and 0.14 at most with a cutoff of 600 eV and exact projectors (6 holes, in r²SCAN). At the top of a tall species the holes' distance moved one by 0.11 eV. No thicker slab of a metal was tested. No shift of a surface species from a free molecule was checked against measurements, and such a one also has the error of the face's vacuum level. The lines are for this coverage, and include the field of the species in the other cells. In three PBEsol tests outside metals, a quarter of the coverage moved a line by 0.14 to 0.37 eV, or 14 to 27% of the species' change to the vacuum level. A line also depends on its structure: bonds 0.02 Å shorter moved one molecule's Hf 4f by 0.22 eV.", "substrate": {"about": "Its own lines are of a hole in a supercell of 64 atoms of the bulk crystal, at the slab's calculated lattice. The scales' crystals have lattices of their own, so even a pure metal's line can differ a little from the one that sets its scale.", "binding_energy_eV": {"Rh 3d5/2": {"r²SCAN": 307.22, "RPBE": 307.22, "PBEsol": 307.22}}, "clean_face's_work_function_eV": {"r²SCAN": 5.14, "RPBE": 4.97, "PBEsol": 5.29}, "work_function_with_the_species_in_r²SCAN_eV": 4.0}, "lines": [{"line": "S 2p3/2", "atom": "S1", "which_is": "S in EtSH, bonded to H and C, and to 2 Rh of the surface", "atoms_like_it_with_itself": 1, "bond_lengths_ang": {"H": [1.36], "C": [1.84], "surface Rh": [2.23, 2.24]}, "height_over_the_clean_face's_outermost_heavy_atom_ang": 1.9, "binding_energy_eV": {"r²SCAN": 164.06, "RPBE": 164.03, "PBEsol": 164.01}, "shifts": [{"from": "free EtSH's S bonded to H and C", "eV": {"r²SCAN": 0.02, "RPBE": -0.16, "PBEsol": 0.08}, "initial-state_part_in_r²SCAN_eV": 3.48, "final-state_part_in_r²SCAN_eV": -3.46}], "in_r²SCAN": {"bader_charge_without_and_with_the_hole_e": [0.07, -0.18], "species'_gain_of_bader_electrons_with_the_hole": 0.83, "correction_for_the_hole's_images_already_included_eV": -0.01}}, {"line": "C 1s", "atom": "C2", "which_is": "C in EtSH, bonded to 2 H, C and S", "atoms_like_it_with_itself": 1, "bond_lengths_ang": {"H": [1.09, 1.1], "C": [1.51], "S": [1.84]}, "height_over_the_clean_face's_outermost_heavy_atom_ang": 3.1, "binding_energy_eV": {"r²SCAN": 285.04, "RPBE": 285.0, "PBEsol": 284.97}, "shifts": [{"from": "free EtSH's C bonded to 2 H, C and S", "eV": {"r²SCAN": -1.37, "RPBE": -1.5, "PBEsol": -1.33}, "initial-state_part_in_r²SCAN_eV": 1.47, "final-state_part_in_r²SCAN_eV": -2.84}], "in_r²SCAN": {"bader_charge_without_and_with_the_hole_e": [-0.12, -1.1], "species'_gain_of_bader_electrons_with_the_hole": 0.67, "correction_for_the_hole's_images_already_included_eV": -0.05}}, {"line": "C 1s", "atom": "C3", "which_is": "C in EtSH, bonded to 3 H and C", "atoms_like_it_with_itself": 1, "bond_lengths_ang": {"H": [1.09, 1.09, 1.09], "C": [1.51]}, "height_over_the_clean_face's_outermost_heavy_atom_ang": 3.7, "doubt": "With a hole in every cell the work function is under 2 eV, so the species probably draws too many electrons. In one such test, putting the holes twice as far apart cut those by 30%, and the line by 0.11 eV.", "binding_energy_eV": {"r²SCAN": 285.12, "RPBE": 285.11, "PBEsol": 284.97}, "shifts": [{"from": "free EtSH's C bonded to 3 H and C", "eV": {"r²SCAN": -0.65, "RPBE": -0.78, "PBEsol": -0.66}, "initial-state_part_in_r²SCAN_eV": 1.31, "final-state_part_in_r²SCAN_eV": -1.96}], "in_r²SCAN": {"bader_charge_without_and_with_the_hole_e": [0.06, -1.1], "species'_gain_of_bader_electrons_with_the_hole": 0.49, "correction_for_the_hole's_images_already_included_eV": -0.15}}, {"line": "Rh 3d5/2", "atom": "Rh4", "which_is": "surface Rh bonded to 9 Rh, and to S of the species", "atoms_like_it_with_itself": 2, "bond_lengths_ang": {"Rh": "2.65 to 2.76", "species S": [2.24]}, "height_over_the_clean_face's_outermost_heavy_atom_ang": 0.1, "binding_energy_eV": {"r²SCAN": 307.1, "RPBE": 307.08, "PBEsol": 307.07}, "shifts": [{"from": "the substrate's own line", "eV": {"r²SCAN": -0.12, "RPBE": -0.14, "PBEsol": -0.15}, "initial-state_part_in_r²SCAN_eV": -0.28, "final-state_part_in_r²SCAN_eV": 0.16}], "in_r²SCAN": {"bader_charge_without_and_with_the_hole_e": [-0.01, -0.11], "correction_for_the_hole's_images_already_included_eV": 0.0}}], "agreement_of_the_functionals": {"shifts_whose_sign_they_agree_on": 3, "shifts_whose_sign_they_disagree_on": 0, "other_shifts_within_0.1_eV_of_zero_in_one_or_more": 1, "their_mean_span": "0.15 eV, or 27% of the shifts' mean size"}, "clean_face's_top_atoms'_binding_energies_in_r²SCAN_eV": ["Rh bonded to 9 Rh, 0.0 Å deep: 306.79", "Rh bonded to 12 Rh, 2.2 Å deep: 307.41"], "structure": {"about": "In Å, with z along the outward normal. The atoms with lines are numbered, and the rest of the species and the slab's nearest atoms follow.", "cell_ang": [[10.714, 0.0, 0.0], [-5.357, 9.279, 0.0], [0.0, 0.0, 21.0]], "atoms": ["S1 0.00 0.00 0.00", "C2 0.11 1.31 1.28", "C3 1.50 1.39 1.87", "Rh4 -1.39 0.02 -1.75", "H 1.53 2.19 2.62", "H 1.79 0.46 2.35", "H 2.23 1.63 1.09", "H -0.67 1.08 2.01", "H -0.17 2.23 0.75", "H 0.05 -1.06 0.86", "Rh 1.37 0.02 -1.77", "Rh -0.01 2.39 -1.88", "Rh -4.04 0.01 -1.86", "Rh -2.67 0.77 -3.99", "Rh -2.71 2.35 -1.87", "Rh -2.70 -2.33 -1.87", "Rh -1.34 -1.53 -4.01", "Rh -0.01 0.78 -4.02", "Rh -0.01 -2.36 -1.88", "Rh 2.69 2.34 -1.87"]}, "run_times": ["the ground state of a slab in VASP, in PBEsol and then RPBE and then r²SCAN (73 atoms): 1,604 s on 16 vCPUs (AMD EPYC).", "a core hole of a slab in VASP, in PBEsol and then RPBE and then r²SCAN, 4 runs (73 atoms): 2,556 to 3,054 s each on 16 vCPUs (AMD EPYC)."]}